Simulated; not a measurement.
{"formula": "B3AsO6", "space_group": "C2", "property": "elastic stiffness", "method": {"name": "r²SCAN, from the stresses under strains of about 1% with the atoms relaxed, at 0 K", "program": "dft", "known_error": "In our tests of r²SCAN on semiconductors and insulators without moments, the bulk modulus was typically 6% from the measured one (167 crystals), and the shear modulus 4%, mostly too high (57)."}, "notes": ["The constants are the independent ones, in Voigt's notation, with x along a and y in the plane of a and b.", "The first three moduli are a polycrystal's, as Hill's means of Reuss's and Voigt's bounds, and they give the sound speeds and the Debye temperature. The hydrostatic bulk modulus is a single crystal's, in the limit of zero pressure. The minimum conductivity is Cahill's estimate of what vibrations alone would carry in the same solid fully disordered, at high temperature, and isn't the crystal's.", "An elastically stable crystal can still have unstable vibrations.", "The remaining notes are on the crystal's structure and ground state.", "The gap in r²SCAN is typically 20 to 30% too narrow, by our tests."], "caution": "Some of these results are doubtful; see the notes after them.", "values": {"bulk_modulus_GPa": 58.2, "shear_modulus_GPa": 39.2, "young_modulus_GPa": 96.0, "poisson_ratio": 0.23, "elastically_stable": true, "elastic_constants_GPa": {"C11": 207, "C12": 79.8, "C13": 40.7, "C22": 58.9, "C23": 11.8, "C33": 153, "C44": 22.7, "C55": 72.2, "C66": 89.7, "C15": -37.1, "C25": 10.3, "C35": -38.7, "C46": -6.0}, "density_g_per_cm3": 3.14, "hydrostatic_bulk_modulus_GPa": 40.6, "bulk_modulus_bounds_GPa": [40.6, 75.9], "shear_modulus_bounds_GPa": [22.4, 56.0], "universal_anisotropy_index": 8.4, "bulk_over_shear_modulus": 1.49, "young_moduli_along_x_y_z_GPa": [61.2, 18.3, 127], "linear_compressibilities_along_x_y_z_per_TPa": [-7.44, 26.9, 5.22], "longitudinal_sound_speed_km_per_s": 5.93, "transverse_sound_speed_km_per_s": 3.53, "mean_sound_speed_km_per_s": 3.91, "debye_temperature_K": 527, "minimum_lattice_thermal_conductivity_W_per_m_K": 1.5}, "structure": {"cell": {"a": 6.969, "b": 5.096, "c": 6.286, "beta": 105.82}, "sites": [["B", "2a", 0, 0, 0], ["B", "4c", 0.2457, 0.8395, 0.797], ["As", "2b", 0, 0.2132, 0.5], ["O", "4c", 0.0913, 0.1767, 0.1933], ["O", "4c", 0.1522, 0.8361, 0.9561], ["O", "4c", 0.1929, 0.9848, 0.6058]], "relaxed_in": "r²SCAN", "starting_structure": "a calculated one from the Alexandria database"}, "ground_state": {"method": "r²SCAN", "program": "dft", "energy_above_hull_meV_per_atom": 8, "magnetic_order": "none"}, "notes_on_the_results": {"notes": ["The crystal is so anisotropic that its polycrystal's moduli are only a rough guide."]}, "run_times": {"this_property": ["r²SCAN relaxation in a fixed cell for the elastic constants, 9 runs (10 atoms, 180 k-points): from 9 s (2 steps) to 21 s (7 steps) on 16 vCPUs (AMD EPYC), summing to 2.3 min."]}}